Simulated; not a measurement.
{"formula": "ScF3", "space_group": "Pm-3m", "property": "large polarons", "method": {"name": "r²SCAN, by Fröhlich's model and Feynman's solution of it, from the band masses, the Born charges and the vibrations at Γ", "program": "dft", "known_error": "In our tests on six simple semiconductors and halides, the electrons' coupling lay within 20% of the value that follows from measurements in five (listed by Devreese, arXiv:cond-mat/0004497) and was half of it in CuCl (whose measured phonon we took from memory), and holes, edges of d or f bands and compounds of Pb, Bi or Po weren't tested."}, "notes": ["Masses are in electron masses, at the polar phonons' energy from each band edge, and α is the Fröhlich coupling. The model leaves out short-range forces, which can trap a carrier whatever its α.", "The remaining notes are on the crystal's structure and ground state.", "The gap of a halide in r²SCAN is typically 25 to 35% too narrow, by our tests."], "structure": {"cell": {"a": 4.03}, "sites": [["Sc", "1a", 0, 0, 0], ["F", "3d", 0.5, 0, 0]], "relaxed_in": "r²SCAN", "starting_structure": "a calculated one from the Materials Project"}, "values": {"electron_frohlich_coupling": 7.17, "electron_polaron_binding_meV": null, "electron_polaron_mass_m_e": null, "hole_frohlich_coupling": 10.7, "hole_polaron_binding_meV": null, "hole_polaron_mass_m_e": null, "mean_longitudinal_polar_phonon_meV": 67}, "ground_state": {"method": "r²SCAN", "program": "dft", "energy_above_hull_meV_per_atom": 0, "magnetic_order": "none"}, "notes_on_the_results": {"notes": ["ε∞ is 2.12 and ε₀ is 7.41, and 1/ε∞ − 1/ε₀, as a mean over directions, is 0.336. The longitudinal polar modes that screen most lie between 32 and 83 meV.", "Electrons, at Γ: the conductivity mass is 1.8, and α uses ⟨√m⟩² = 2.1, over 3 bands. Summed over the polar modes, α is 7.17, and with a mean phonon of 67 meV the length √(ħ/2mω) is 5.2 Å. The polaron is bound by 560 meV, and its mass is 58. With the band's anisotropy, the coupling is taken to add to the polaron's mass as α = 8.04 would in a round band. The bands' mixing, which is left out, would make the polaron heavier. By direction and band, the masses run from about 1.2 to 11 or more, so one mass stands for them only roughly. The polaron's binding and mass count as no value, since so strongly coupled a carrier may well trap itself and hop, which a large polaron's model doesn't describe. At 0.78 Å⁻¹ from this edge the band is still within 0.04 eV of it, where even the heaviest fitted mass would put it 0.21 eV away. So the band is flatter along that way than the model takes it to be, or has another valley there, and these carriers' values are rough.", "Holes, at R: the conductivity mass is 4.2, and α uses ⟨√m⟩² = 4.8, over 3 bands. Summed over the polar modes, α is 10.72, and with a mean phonon of 67 meV the length √(ħ/2mω) is 3.4 Å. The polaron is bound by 1010 meV, and its mass is 1100. With the band's anisotropy, the coupling is taken to add to the polaron's mass as α = 11.93 would in a round band. The bands' mixing, which is left out, would make the polaron heavier. By direction and band, the masses run from about 2.3 to 31 or more, so one mass stands for them only roughly. The polaron's binding and mass count as no value, since so strongly coupled a carrier may well trap itself and hop, which a large polaron's model doesn't describe. At 0.78 Å⁻¹ from this edge the band is still within 0.01 eV of it, where even the heaviest fitted mass would put it 0.08 eV away. So the band is flatter along that way than the model takes it to be, or has another valley there, and these carriers' values are rough.", "The remaining notes are on the crystal's structure and ground state.", "The crystal's relaxation began in space group R32 with 4 atoms in the primitive cell, and ended within 0.03 Å of the higher symmetry of space group Pm-3m."]}, "run_times": {"this_property": ["r²SCAN DFPT Γ-point phonons, permittivity and Born charges with their ground state (4 atoms, 128 k-points, further k-points of its own for the field's response): 9 s on 4 vCPUs (AMD EPYC).", "r²SCAN single point with band energies, 2 runs (4 atoms, 128 k-points, bands at 49 k-points): 4 s each on 4 vCPUs (AMD EPYC).", "Together these used 68 vCPU-seconds."]}}